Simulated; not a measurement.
{"formula": "Ca2Rh5SnSi2", "space_group": "P4/mbm", "property": "Bader charges", "method": {"name": "r²SCAN, with Bader's analysis of the density", "program": "our DFT code", "known_error": "In our tests on over 100 crystals, our DFT code's and VASP's mean charges of an element differed by 0.01 e in the median, and by about 0.3 e at most, in perchlorates, where our DFT code's match a calculation with all the electrons."}, "notes": ["A Bader charge is not an oxidation state: in a salt it's usually smaller, and in an alloy it also counts how the atoms share the space.", "Our own script averages the atoms' charges, and gives any maximum of the density on a bond between two like atoms of a non-metal or metalloid to those atoms.", "Electrons between the atoms, as in an electride, count as an atom's unless the density has a maximum there.", "The values leave out spin–orbit coupling."], "structure": {"cell": {"a": 9.884, "c": 3.379}, "sites": [["Ca", "4g", 0.1745, 0.6745, 0], ["Rh", "2c", 0, 0.5, 0.5], ["Rh", "8j", 0.0699, 0.2163, 0.5], ["Sn", "2a", 0, 0, 0], ["Si", "4g", 0.3767, 0.8767, 0]], "relaxed_in": "r²SCAN", "starting_structure": "a calculated one from the Alexandria database"}, "values": {"mean_charges_e": {"Ca": 1.36, "Rh": -0.9, "Sn": 0.36, "Si": 0.72}, "mean_basin_volumes_Å3": {"Ca": 12.1, "Rh": 20.0, "Sn": 19.2, "Si": 10.8}}, "ground_state": {"method": "r²SCAN", "program": "our DFT code", "energy_above_hull_meV_per_atom": 0, "magnetic_order": "none"}, "run_times": {"this_property": ["Our DFT code, r²SCAN single point with Bader charges (20 atoms, 288 k-points): 24 s on 16 vCPUs (AMD EPYC)."]}}